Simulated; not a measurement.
{"formula": "K2Li2HfSe4", "space_group": "C2/m", "property": "effective masses", "method": {"name": "r²SCAN without spin–orbit coupling or phonons, as the bare bands' conductivity masses, averaged over each edge's carriers at 300 K", "program": "The DFT code and BoltzTraP2 26.3.1", "known_error": "In our tests against HSE06 with spin–orbit coupling, r²SCAN's mean masses were 8% off for the electrons of 12 semiconductors and 13% off for the holes of nine, which were mostly too light."}, "notes": ["A carrier's mass is the harmonic mean over directions.", "The distance to the next band is the least at one k-point, among the states within 0.1 eV of the edge.", "Values are capped at 50 mₑ. A heavier mass is only rough, and the interpolation's noise can make it far too light.", "The remaining notes are on the crystal's structure and ground state.", "The gap in r²SCAN is typically 20 to 30% too narrow, by our tests."], "structure": {"cell": {"a": 14.968, "b": 4.03, "c": 7.707, "beta": 110.32}, "sites": [["K", "4i", 0.138, 0, 0.5616], ["Li", "4i", 0.3189, 0, 0.016], ["Hf", "2a", 0, 0, 0], ["Se", "4i", 0.1901, 0, 0.174], ["Se", "4i", 0.4863, 0, 0.2294]], "relaxed_in": "r²SCAN", "starting_structure": "a calculated one from the Alexandria database"}, "values": {"electron_mass_mₑ": 0.52, "electron_masses_by_direction_mₑ": {"along b": 0.22, "along c": 0.86, "normal to the bc plane": "over 50"}, "electron_density_of_states_mass_mₑ": 1.7, "effective_density_of_conduction_states_at_300_K_per_cm3": 5.8e+19, "conduction_bottom_at": "Γ", "distance_to_the_next_conduction_band_eV": 1.38, "hole_mass_mₑ": 0.74, "hole_masses_by_direction_mₑ": {"along b": 0.3, "at 2° from a": 1.5, "at 2° from the normal to the ab plane": 39}, "hole_density_of_states_mass_mₑ": 1.9, "effective_density_of_valence_states_at_300_K_per_cm3": 6.5e+19, "valence_top_at": "Γ", "distance_to_the_next_valence_band_eV": 0.09}, "ground_state": {"method": "r²SCAN", "program": "dft", "energy_above_hull_meV_per_atom": 0, "magnetic_order": "none"}, "notes_on_the_results": {"notes": ["Electrons, whose edge lies at Γ: 0.22 mₑ along b, 0.86 along c and 1300 normal to the bc plane, with a harmonic mean of 0.52. Their density-of-states mass, with all bands and valleys, is 1.74 mₑ. At the edge's own wavevector, the next band lies 1.49 eV higher. Among the states within 0.1 eV of the edge, that vertical distance falls to about 1.38 eV."]}, "run_times": {"this_property": ["r²SCAN single point with band energies (9 atoms, 48 k-points, bands at 72 k-points): 24 s on 4 vCPUs (Intel Xeon).", "r²SCAN single point with band energies, 4 runs (9 atoms, 48 k-points): from 12 s (bands at 252 k-points) to 19 s (bands at 320 k-points) on 16 vCPUs (Intel Xeon), summing to 66 s.", "BoltzTraP2, band interpolation and Boltzmann transport (9 atoms, 4 bands, 488 irreducible k-points): 5 s on 4 vCPUs (AMD EPYC).", "Together these used 20 vCPU-minutes."]}}